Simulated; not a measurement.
{"formula": "Nb2PtSe4S2", "space_group": "C2/m", "property": "optical response and colour of a metal", "method": {"name": "r²SCAN+rVV10", "program": "dft", "known_error": "In our tests on 21 metals, its reflectance near 633 nm missed the measured one by 4 percentage points in the median, but by 19 to 28 in copper, TiN and AuAl₂, and in an earlier test by 38 in VN."}, "notes": ["The spectrum is that of independent particles, without local fields or spin–orbit coupling. The free electrons' damping isn't calculated, but taken as 0.1 eV. The transitions between bands are smeared by 0.1 eV, and their lifetimes, which would smooth peaks and dips, are left out.", "A reflectance is a flat surface's at normal incidence, and the colour is that of its mirror reflection in daylight. They and ε are means over polarisations. The film is free-standing and has that mean ε, and the sunlight is AM1.5G. The sphere is far smaller than the wavelength, and a value for a range is a mean over photon energy.", "The lowest plasmon is taken as the first energy at which ε₁ rises through zero with an ε₂ under 2, or under 5 if that zero is sharp. The strongest peak of energy loss can lie far higher. Over 8 eV ε₁ often grazes zero, so the plasmon can be many eV wide, and another zero could have counted. Its energy hasn't been tested against measurement."], "caution": "Some of these results are doubtful; see the notes after them.", "values": {"unscreened_plasma_energy_of_free_electrons_eV": 2.15, "least_unscreened_plasma_energy_over_polarisations_eV": 0.36, "polarisation_of_plasmon_and_onset": "in the direction in which the crystal conducts best", "lowest_plasmon_eV": 20.78, "interband_onset_eV": null, "reflectance_percent": {"450 nm": 38, "550 nm": 37, "633 nm": 36, "650 nm": 35}, "permittivity_at_633_nm": {"ε1": 13, "ε2": 6.9}, "interband_ε2": {"0.5 eV": 7.0, "0.75 eV": 4.0, "1 eV": 3.1, "1.25 eV": 4.3, "1.5 eV": 4.8, "2 eV": 7.1, "3 eV": 10, "5 eV": 12}, "colour_CIELAB": {"L*": 67, "a*": 0, "b*": -1, "C*": 1}, "sunlight_absorbed_by_an_opaque_piece_percent": 64, "daylight_through_a_10_nm_film_percent": 40, "width_of_hyperbolic_range_eV": 0.53, "absorption_of_a_small_sphere_in_water_um2_per_um3": {"400 to 700 nm": 7.7, "700 to 1350 nm": 4.4}, "mean_interband_ε2_from_800_to_2500_nm": 4.3}, "structure": {"cell": {"a": 12.566, "b": 3.359, "c": 10.301, "beta": 117.26}, "sites": [["Pt", "2a", 0, 0, 0], ["Nb", "4i", 0.3169, 0, 0.7035], ["Se", "4i", 0.0069, 0, 0.2419], ["Se", "4i", 0.2191, 0, 0.1268], ["S", "4i", 0.3311, 0, 0.4587]], "relaxed_in": "r²SCAN+rVV10", "starting_structure": "a calculated one from the Open Quantum Materials Database"}, "ground_state": {"method": "r²SCAN+rVV10", "program": "dft", "energy_above_hull_meV_per_atom": 30, "magnetic_order": "none"}, "notes_on_the_results": {"notes": ["The free electrons' plasma energy is 2.15 eV (3.6 along b, 1.0 at 38° from c and 0.4 at 11° from a). The plasmon is given for light polarised in the direction in which the crystal conducts best. That polarisation's ε₁ first rises through zero at 1.16 eV, but with an ε₂ of 5.1 that is too damped to count as a plasmon. The lowest zero that is sharp, or has little loss, is the plasmon at 20.78 eV.", "Up to 8 eV, the mean ε₂ of the transitions between bands has a local peak of 14 at 4.1 eV. For light polarised in the direction in which the crystal conducts best, the ε₂ of the transitions between bands is already over 1 at 0.3 eV, the lowest energy that is looked at, so no onset is given. A clear window, in which it stays under 1 just above the plasmon, is looked for only where the plasmon lies under 5 eV.", "At 633 nm, depending on the polarisation, the reflectance runs from 33 to 41%, a contrast of 9 points by the unrounded values.", "Between 0.5 and 5 eV, a small sphere of it in water absorbs with its most prominent peak at 1.08 eV, where its cross-section for each volume is 6.6 μm² per μm³ and ε is −1.8 + 5.7i for the polarisation that absorbs most. By 5 eV that cross-section has risen further, to 41. The sphere's plasmon needs ε₁ near −3.5 and a small ε₂.", "From 0.3 eV, the lowest energy that is looked at, to 0.83 eV the crystal is hyperbolic: ε₁ is negative for one polarisation and positive for another, and in both larger in size than ε₂. The loss matters least at 0.44 eV, where ε is −55 + 30i along b and 9.9 + 1.3i at 14° from a. Its upper end is set by the negative ε₁, and just beyond it ε is −9.4 + 9.6i along b.", "Local fields would change ε most for light polarised perpendicular to its layers. Its free electrons move almost only along one direction. Such a metal often opens a gap by a Peierls distortion, which needs a larger cell or less symmetry than the relaxation allows."]}, "run_times": {"this_property": ["r²SCAN+rVV10 single point with independent-particle optics (9 atoms, 400 k-points, 132 bands, k·p interpolation between the k-points): 43 s on 16 vCPUs (AMD EPYC)."]}}